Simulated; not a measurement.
{"step": "AlCpCl* → Al(Cp)* + Cl*", "abbreviations": {"Cp": "cyclopentadienyl, C5H5"}, "face": "Al₃Sc(111)", "about": "Part of a network of reactions for the thermal atomic layer deposition of Al3Sc on itself. The slab was cut from the crystal at rev-vdW-DF2's lattice (a = 4.094 Å), and is 7.3 Å thick, with its lowest 50% of atoms held and Al and Sc outermost. In rev-vdW-DF2 it had the lowest surface energy of 9 endings of 5 low-index faces that aren't polar, each in its smallest cell, at chemical potentials midway between those of the film's equilibria with its two neighbouring solids. In rev-vdW-DF2's tests of this slab with Cl, CO and an adatom, a finer k-mesh than the energies' moved an energy of adsorption by up to 0.03 eV (2.3%), a wider cell (where the site was the same) by 0.04 eV (2.8%), and more held layers by 0.11 eV (7.6%), where the percentages are of those energies' mean size.", "method": "Plane-wave PAW DFT in our DFT code. rev-vdW-DF2 made the structures and vibrations, from starts that learned potentials proposed, and r²SCAN+rVV10, optB88-vdW and RPBE are single points on those structures. optB88-vdW is close kin to rev-vdW-DF2, so their agreement shows little, and RPBE has no dispersion, so it binds large fragments too weakly. A star marks what is adsorbed. Each fragment is alone in its cell on a clean face, where a film that grows is crowded and rough. Energies are electronic, with no zero-point energy unless they say so. The slab is Al48Sc16, with its lowest 32 atoms held, in a cell of 1.16 nm² by 25 Å, with a dipole correction. Its k-mesh is 2×2 shifted for structures and 3×3 shifted for energies, which are extrapolated from a Gaussian smearing of 0.2 eV. Each energy had a search for lower electronic states. rev-vdW-DF2's also tested for a magnet, and the other methods have spin only where it found one. Wavenumbers are with the slab held still, so by the reduced mass the stretch of a bond to one of its atoms is too low, by up to about half where that atom is much the lighter. Reactants and products are each at their lowest found, and apart, from runs that aren't among those timed here. Atoms count as bonded within 1.22 times the sum of their covalent radii plus 0.1 Å, and hollows of different stacking aren't told apart.", "search": "The learned potential PET-MAD began 18 scans and 40 guesses with the bonds half made, and refined the lowest, which it also tried at 24 other places. Another learned potential climbed from 32 copies of the lowest tops. DFT tried 4 of the lowest paths, and a lower one may exist. Moves between sites and conformers are taken to be faster than the step. One calculator jumped between all these structures, which is the likely cause of any warning on its trajectory's energy.", "known_errors": ["Against 15 barriers of small molecules on Ru, Rh, Ir and NiAl, derived from measurements (three are those of functionals that match molecular beams, one of them RPBE), the mean absolute error was 0.41 eV (46% of the mean size) in rev-vdW-DF2, 0.50 (55%) in r²SCAN+rVV10, 0.35 (39%) in optB88-vdW and 0.16 (18%) in RPBE. On average rev-vdW-DF2 put the 7 from the gas 0.56 eV (77%) too low, the 5 splittings on the surface 0.29 eV (31%) too low and the 3 recombinations 0.28 eV (22%) too high. In rev-vdW-DF2, 29 differences between them of over 0.2 eV (0.87 on average) were 58% off, and 86% had the right sign. So rev-vdW-DF2 missed our pass mark (0.2 eV and 25%, with differences under 50% off and 85% right in sign). RPBE met it. Trends between faces are barely tested. No measured case had a halogen, a precursor or a large ligand, or was on Mo or a silicide.", "In all 26 whole reactions that were checked against tabulated enthalpies (of metal halides, carbonyls and RuO₄), all four methods put the way from the gaseous precursor to the film too far uphill, by a mean 1.6 to 1.9 eV a molecule (47% to 57% of the mean size). Their spread doesn't show this error, and how it's shared among the steps is unknown.", "A random 162 steps were searched again on PET-MAD alone, about three times as hard and from another seed. In rev-vdW-DF2 its top was over 0.1 eV lower (about 14% of a typical barrier) in 24, and that much higher in 11. Only 10 of the lower ones were converged saddles that lead to the products, and those were at most 0.5 eV lower.", "As a test of the program alone, VASP made r²SCAN+rVV10 single points on the same structures for 1099 steps of smaller fragments without spin. Its barriers differed from our DFT code's by a mean 0.004 eV (0.6% of their mean size), and by at most 0.03."], "outcome": "The top is a saddle that was converged on DFT's forces, with a negative curvature along its mode. DFT relaxations from its two sides gave the structures before and after it. Those could stop at 0.05 eV/Å, so either may be a shelf and no true minimum.", "top_above_the_reactants_eV": {"rev-vdW-DF2": 0.17, "r²SCAN+rVV10": 0.15, "optB88-vdW": 0.2, "RPBE": -0.06, "range": "0.26 eV, 179% of their mean size (0.05 eV without RPBE)"}, "reaction_energy_eV": {"rev-vdW-DF2": -0.07, "r²SCAN+rVV10": -0.18, "optB88-vdW": -0.01, "RPBE": -0.39, "range": "0.38 eV, 234% of their mean size (0.17 eV without RPBE)", "signs": "too near zero to tell"}, "rates": {"about": "By transition-state theory, at kT/h over the highest in free energy of the top and the two sides, with no tunnelling, diffusion or count of equivalent paths. Where two fragments meet, a constant is per site, and is to be multiplied by both coverages. The adsorbate's atoms vibrate harmonically on a rigid slab, with imaginary modes and those under 50 cm⁻¹ raised to that, which understates the entropy of what is loosely bound.", "°C": [200, 300, 400], "forward": {"rev-vdW-DF2_zero_point_change_to_the_top_eV": 0.02, "rev-vdW-DF2_prefactor_over_the_top_at_300_°C_per_s": "8.6e+12", "log10_rate_constant_per_s": {"rev-vdW-DF2": [10.9, 11.3, 11.5], "r²SCAN+rVV10": [11.1, 11.4, 11.6], "optB88-vdW": [10.6, 11.0, 11.3], "RPBE": [13.0, 13.1, 13.1], "range": [2.4, 2.1, 1.8], "range_without_RPBE": [0.5, 0.4, 0.3]}}, "backward": {"rev-vdW-DF2_zero_point_change_to_the_top_eV": 0.0, "rev-vdW-DF2_prefactor_over_the_top_at_300_°C_per_s": "2.5e+12", "log10_rate_constant_per_s": {"rev-vdW-DF2": [9.8, 10.3, 10.6], "r²SCAN+rVV10": [8.8, 9.4, 9.9], "optB88-vdW": [10.2, 10.6, 10.9], "RPBE": [8.6, 9.3, 9.9], "range": [1.6, 1.3, 1.0], "range_without_RPBE": [1.4, 1.2, 1.0]}}}, "in_rev-vdW-DF2": {"apart": {"AlCpCl*": "Al to 2 Al and 1 Sc; C to 1 Sc; Cl to 1 Sc", "Al(Cp)*": "Al to 3 Al", "Cl*": "Cl to 1 Al and 1 Sc"}, "along_the_path": {"before": {"eV_against_the_top_on_the_structures_mesh": -0.05, "parting_Al1–Cl12_Å": 2.38, "bonded": "Al to 2 Al and 1 Sc; Cl to 1 Sc"}, "top": {"eV_against_the_top_on_the_structures_mesh": 0.0, "parting_Al1–Cl12_Å": 2.89, "bonded": "Al to 2 Al and 1 Sc; Cl to 1 Sc"}, "after": {"eV_against_the_top_on_the_structures_mesh": -0.27, "parting_Al1–Cl12_Å": 4.48, "bonded": "Al to 3 Al; Cl to 2 Al and 1 Sc"}}, "at_the_top": {"bonds_to_the_slab_Å": {"Al1–Al(s)": [2.71, 2.73], "Al1–Sc(s)": [3.18], "Cl12–Sc(s)": [2.43]}, "own_bonds_Å": {"Al1–C2": 2.21, "Al1–C4": 2.3, "C2–C4": 1.42, "Al1–C6": 2.35, "C4–C6": 1.42, "Al1–C8": 2.29, "C6–C8": 1.42, "Al1–C10": 2.21, "C2–C10": 1.43, "C8–C10": 1.43}, "bader_charge_e": -0.55, "bader_charges_e": {"Al1": 0.95, "C2": -0.24, "C4": -0.2, "C6": -0.18, "C8": -0.2, "C10": -0.25, "Cl12": -0.74}, "work_function_eV": {"clean": 4.43, "with_it": 4.1}, "d_band_centre_of_the_bonded_atoms_when_clean_eV": 1.95, "largest_move_of_a_slab_atom_Å": 0.26, "wavenumbers_cm-1": "76i 32 32 43 52 99 108 138 200 240 242 425 587 592 782 785 812 838 839 878 881 1000 1004 1051 1053 1114 1245 1338 1343 1415 1417 3127 3134 3144 3150 3161", "structure_Å": "Al1 0.00 0.00 2.15; C2 0.67 0.24 4.25; H3 1.19 1.14 4.53; C4 1.26 -0.98 3.81; H5 2.32 -1.16 3.68; C6 0.21 -1.90 3.52; H7 0.34 -2.90 3.11; C8 -1.03 -1.25 3.77; H9 -2.02 -1.68 3.61; C10 -0.75 0.07 4.22; H11 -1.49 0.83 4.48; Cl12 -0.29 2.86 2.43; Sc(s) -0.02 2.40 0.06; Al(s) -1.54 -0.13 -0.09; Al(s) 1.52 -0.10 -0.08"}}, "notes": ["In RPBE the top lies below the reactants or the products, so the barrier is only the rise to the higher of those."], "run_times": ["a search for a fragment's poses with the learned potential PET-MAD (76 atoms): 964 s on 16 vCPUs (AMD EPYC).", "a search for a step's saddles with the learned potential PET-MAD (76 atoms): 870 s on 16 vCPUs (AMD EPYC).", "rev-vdW-DF2 search for a saddle and its ends in our DFT code, with the learned potential PET-MAD choosing the steps, 2 runs (76 atoms): 289 to 940 s each on 16 vCPUs (AMD EPYC).", "rev-vdW-DF2 relaxation of a slab in our DFT code (64 atoms): 17 s on 16 vCPUs (AMD EPYC).", "rev-vdW-DF2 single point on a slab in our DFT code, with a search for lower electronic states, 3 runs (64 to 76 atoms): 14 to 358 s each on 16 vCPUs (AMD EPYC, Intel Xeon).", "r²SCAN+rVV10 single point on a slab in our DFT code, with a search for lower electronic states, 2 runs (64 to 76 atoms): 59 to 90 s each on 16 vCPUs (AMD EPYC).", "optB88-vdW single point on a slab in our DFT code, with a search for lower electronic states, 2 runs (64 to 76 atoms): 23 to 54 s each on 16 vCPUs (AMD EPYC, Intel Xeon).", "RPBE single point on a slab in our DFT code, with a search for lower electronic states, 2 runs (64 to 76 atoms): 12 to 37 s each on 16 vCPUs (AMD EPYC).", "searches for saddles and their ends with a learned potential, and not DFT (76 atoms): 10 s on one shared H100.", "rev-vdW-DF2 force constants of an adsorbate by finite differences in our DFT code, 2 runs (76 atoms): 461 to 813 s each on 16 vCPUs (AMD EPYC)."]}